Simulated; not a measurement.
{"stack_from_the_bottom_up": "Mo(110) | 4 atomic planes of TiN(001) | Mo(110)", "subject": "The electrical resistance and the adhesion of a thin crystalline layer between two conductors, as at the floor of a via in a chip's wiring.", "series": ["Conductors on both sides of 4 atomic planes of TiN(001) (what changes is the conductor, and with it the match of the lattices)", "Films of TiN(001) between two crystals of Mo(110) (what changes is the film's thickness)", "Liners between two crystals of Mo(110) (what changes is the liner, which is one sheet, a film of about 1 nm, or a few such films)"], "method": {"structure": "Plane-wave PAW r²SCAN in our DFT code, at 0 K, with a smooth cutoff centred on 510 eV and no spin–orbit coupling. The slab has 108 atoms and 47 Å², with vacuum beyond it and a dipole correction. Its crystals share one plane lattice, at which each bulk was relaxed along the normal. Each lead's outer planes keep that bulk's spacing, and the upper ones move as one block. The rest was relaxed with 18 k-points in the plane and 0.2 eV of Gaussian smearing, without spin.", "search": "The learned potentials PET-MAD-XS and PET-MAD proposed forms, in 540 relaxations and short anneals. Those varied each crystal's translation and twin, and the number of each lead's atoms at its face (by whole formula units), which come from or go to its bulk. 2 of 2 independent searches ended within 0.01 J/m² of PET-MAD's lowest. r²SCAN relaxed 7 forms, and the lowest that kept both leads' crystals whole is given. The faces, their terminations and orientation, and the repeat were chosen, and not searched. The interfaces were kept sharp, so mixing and reaction weren't tried.", "resistance": "Landauer transmission at zero bias between two semi-infinite perfect crystals, from plane-wave PAW DFT in our DFT code, in r²SCAN, PBEsol and LAK (the meta-GGA of Lebeda, Aschebrock and Kümmel), all on one structure. The junction's potential comes from a slab of 178 atoms, with about 15 Å or more of each crystal, k-points that span 38 Å or more, a Gaussian smearing of 0.1 eV and no search for lower electronic states. Each crystal's potential comes from a bulk run of its own. The plane waves fade out smoothly around 510 eV in r²SCAN, 480 eV in PBEsol and 570 eV in LAK. The conductance per area, G, is averaged over the electrons' energies at 300 K, with the atoms at rest, and is summed over 112 inequivalent k-points in r²SCAN, on a fixed mesh of 22×10. With G₁ and G₂ the perfect crystals' ballistic conductances, the specific resistance is 1/G − (1/G₁ + 1/G₂)/2, a formula that takes the arriving electrons' directions to be randomised. 1 fΩ m² is 10⁻¹⁵ Ω m².", "adhesion": "The work of adhesion parts two materials. A bare lead is left with a perfect, pure face, for which any atoms come from or go to its bulk, and a film stays on its other side. The stack has the same layers from both ends, so only its upper side was parted. Each half keeps the stack's plane lattice, and was shaken and relaxed by r²SCAN, with no search for reconstructions. The energies are single points with 36 k-points and 0.15 eV of smearing, extrapolated to none, each with a search for lower electronic states, which tries other magnetic orders in r²SCAN only. PBEsol and RPBE use r²SCAN's structures, scaled evenly to their own mean volume of the two leads."}, "checks_and_errors": {"resistance": "This method missed its lab check. On sharp joins of 27 pairs of elemental metals, the main method differed from the resistances measured in cold, mostly sputtered multilayers by a factor of 1.8 on average, with 16 too high, and several off by over threefold. A magnet counted by a quarter of the sum of its two spins' resistances. Without the 4 pairs that mix most in those samples the mean factor was 1.6. Where two pairs' measurements differ by over 75%, it ordered them rightly 83% of the time. Through a layer of h-BN it was many orders of magnitude under the one measurement, whose transferred sheet may not have been in clean contact. We found no usable measurement for a conducting liner, a residue or a compound's join. As a second code, SIESTA with TBtrans repeated 88 of our smaller junctions in PBEsol, on the same structures and by the same formula. Of those, 53 had a liner or residue, and 81 were drawn at random. It gave no result on 2 more. It hadn't finished 2 more. Our DFT code's whole resistance differed from SIESTA's by a median 1.9%, and by at most 17%.", "adhesion": "Works of adhesion missed our lab check, on 12 similar pairs, nearly all with Cu. Clean cells at 0 K differed from the measurements, most of which were made hot, by 99% of their size on average (10 too high).", "our_tests_of_these_stacks": "In 12 stacks, longer leads with refined k-points moved the resistance by under 4%, but by 9% through graphene. In eight, denser k-points moved the work by under 1%. Relaxing 4 Å more of each lead moved the work by up to 3%, and the resistance by up to 4% in six joins and by 5, 9 and 21% through three crystalline films. In 11 such stacks drawn at random, a search of twice the effort from another seed found a form over 0.01 J/m² lower once, by 0.08 J/m². The match matters more: Mo(001) | TiN(001) | Mo(001) had about three times the resistance and twice the adhesion with Mo[100] along TiN[110], atom for atom, as with their cube axes aligned, at 8:9 cells.", "limits": "The film has no vacancies or grain boundaries, and its atoms are at rest, so it lacks a real film's own resistivity, and its resistance needn't rise with its thickness. A real liner is often amorphous, off its formula or oxidised. A small repeat has no widely spaced misfit dislocations, and fixes the crystals' orientation and strain."}, "layers_in_r²SCAN": {"lower Mo": {"crystal": "bcc", "surface_cells": 7, "principal_strains_in_the_plane_percent": [-2.0, -2.5], "strain_along_the_normal_percent": 2.1}, "TiN": {"crystal": "rock salt", "surface_cells": 5, "principal_strains_in_the_plane_percent": [2.6, 2.1], "height_from_its_lowest_atom_to_its_highest_A": 6.98, "mean_and_largest_distance_of_an_atom_from_its_crystal's_site_A": [0.13, 0.35], "least_angle_between_its_closest_rows_of_metal_atoms_and_those_of_the_crystal_below_deg": 9}, "upper Mo": {"crystal": "bcc", "surface_cells": 7, "principal_strains_in_the_plane_percent": [-2.0, -2.5], "strain_along_the_normal_percent": 2.1, "least_angle_between_its_closest_rows_of_metal_atoms_and_those_of_the_crystal_below_deg": 9}, "atoms_added_to_the_lower_and_the_upper_lead's_perfect_face": [-1, -1]}, "resistance": {"by_method": {"r²SCAN": {"specific_resistance_fOhm_m2": 1.72, "conductance_per_fOhm_m2": 0.3936, "perfect_crystal's_ballistic_conductance_per_fOhm_m2": 1.21, "percent_of_channels_reflected": 67.6, "change_in_the_resistance_on_every_other_k_point_percent": -1.2}, "PBEsol": {"specific_resistance_fOhm_m2": 1.66, "conductance_per_fOhm_m2": 0.4055, "perfect_crystal's_ballistic_conductance_per_fOhm_m2": 1.25, "percent_of_channels_reflected": 67.5, "change_in_the_resistance_on_every_other_k_point_percent": -1.3}, "LAK": {"specific_resistance_fOhm_m2": 1.78, "conductance_per_fOhm_m2": 0.3795, "perfect_crystal's_ballistic_conductance_per_fOhm_m2": 1.17, "percent_of_channels_reflected": 67.7, "change_in_the_resistance_on_every_other_k_point_percent": -0.8}}, "range_across_methods_as_percent_of_their_mean": 6.9, "what_it_adds_to_a_via_of_10_by_10_nm_in_r²SCAN_ohm": 17.2}, "adhesion": {"TiN | upper Mo": {"work_of_adhesion_J_m2": {"r²SCAN": 2.72, "PBEsol": 2.99, "RPBE": 2.12}, "work_functions_of_the_parted_faces_in_r²SCAN_eV": {"lower half": 2.81, "upper half": 4.71}}}, "other_low_forms": [{"r²SCAN_energy_over_the_given_form_J_m2": 0.008, "atoms_added_to_the_lower_and_the_upper_lead's_perfect_face": [-2, -1], "r²SCAN_specific_resistance_fOhm_m2": 1.83}], "with_copper_for_comparison": {"Cu(111) | 4 atomic planes of TiN(001) | Cu(111)": {"specific_resistance_fOhm_m2": {"r²SCAN": 2.28, "PBEsol": 2.24, "LAK": 2.31}, "work_of_adhesion_J_m2": {"r²SCAN": 1.35, "PBEsol": 1.46, "RPBE": 0.74}}}, "bonds_and_charges_in_r²SCAN": {"lower Mo | TiN": {"spacing_of_the_two_first_layers_A": 2.13, "their_ranges_of_heights_A": [0.32, 0.51], "pairs_of_the_two_materials": {"Mo-N": {"shortest_A": 2.12, "within_2.59_A": {"per_nm2": 12.8, "mean_A": 2.2}}, "Mo-Ti": {"shortest_A": 2.55, "within_3.48_A": {"per_nm2": 46.9, "mean_A": 3.03}}}, "atoms_at_the_interface": {"lower Mo": {"Mo": {"atoms": 6, "mean_bader_charge_e": 0.08}}, "TiN": {"Ti": {"atoms": 5, "mean_bader_charge_e": 1.68}, "N": {"atoms": 5, "mean_bader_charge_e": -1.78}}}}, "TiN | upper Mo": {"spacing_of_the_two_first_layers_A": 2.13, "their_ranges_of_heights_A": [0.51, 0.32], "pairs_of_the_two_materials": {"N-Mo": {"shortest_A": 2.12, "within_2.59_A": {"per_nm2": 12.8, "mean_A": 2.2}}, "Ti-Mo": {"shortest_A": 2.55, "within_3.48_A": {"per_nm2": 46.9, "mean_A": 3.03}}}, "atoms_at_the_interface": {"TiN": {"Ti": {"atoms": 5, "mean_bader_charge_e": 1.68}, "N": {"atoms": 5, "mean_bader_charge_e": -1.78}}, "upper Mo": {"Mo": {"atoms": 6, "mean_bader_charge_e": 0.08}}}}, "the leads' deeper relaxed planes": {"lower Mo": {"Mo": {"atoms": 14, "mean_bader_charge_e": 0.01}}, "upper Mo": {"Mo": {"atoms": 14, "mean_bader_charge_e": 0.01}}}, "net_bader_charge_e_per_nm2": {"lower Mo": 1.1, "TiN": -2.2, "upper Mo": 1.1}}, "structure": {"about": "The relaxed slab. Its first 14 atoms and its next 14 are perfect crystal, which the lower and the upper lead continue.", "cell_A": [[4.344, 0.0, 0.0], [-2.172, 10.8041, 0.0], [0.0, 0.0, 42.0]], "atoms_A": [["Mo", 2.172, 4.63, 8.774], ["Mo", 0.0, 3.087, 8.774], ["Mo", 2.172, 1.543, 8.774], ["Mo", 0.0, 0.0, 8.774], ["Mo", 0.0, 9.261, 8.774], ["Mo", 2.172, 7.717, 8.774], ["Mo", 0.0, 6.174, 8.774], ["Mo", 2.172, 3.087, 6.5], ["Mo", 0.0, 1.543, 6.5], ["Mo", 2.172, 0.0, 6.5], ["Mo", 2.172, 9.261, 6.5], ["Mo", 0.0, 7.717, 6.5], ["Mo", 2.172, 6.174, 6.5], ["Mo", 0.0, 4.63, 6.5], ["Mo", 2.172, 1.833, 32.909], ["Mo", 0.0, 3.376, 32.909], ["Mo", 2.172, 4.92, 32.909], ["Mo", 0.0, 6.463, 32.909], ["Mo", 2.172, 8.006, 32.909], ["Mo", 0.0, 9.55, 32.909], ["Mo", 0.0, 0.289, 32.909], ["Mo", 2.172, 0.289, 35.183], ["Mo", 0.0, 1.833, 35.183], ["Mo", 2.172, 3.376, 35.183], ["Mo", 0.0, 4.92, 35.183], ["Mo", 2.172, 6.463, 35.183], ["Mo", 0.0, 8.006, 35.183], ["Mo", 2.172, 9.55, 35.183], ["Mo", 2.172, 9.542, 15.628], ["Mo", -0.001, 7.782, 15.706], ["Mo", 2.174, 6.116, 15.702], ["Mo", 0.001, 4.345, 15.616], ["Mo", 2.174, 2.809, 15.384], ["Mo", 2.17, 0.265, 15.403], ["Mo", 2.171, 7.727, 13.401], ["Mo", 0.001, 6.165, 13.398], ["Mo", 2.171, 4.638, 13.327], ["Mo", -0.001, 3.085, 13.271], ["Mo", 2.172, 1.542, 13.17], ["Mo", 0.001, 0.0, 13.278], ["Mo", 0.001, 9.254, 13.33], ["Mo", 2.172, 6.184, 11.084], ["Mo", 0.0, 4.64, 11.065], ["Mo", 2.172, 3.103, 11.005], ["Mo", 0.0, 1.544, 11.002], ["Mo", 0.0, 10.788, 11.009], ["Mo", 2.172, 9.252, 11.066], ["Mo", 0.0, 7.708, 11.087], ["Ti", -0.001, 10.045, 17.75], ["Ti", 0.0, 1.502, 17.485], ["Ti", 2.173, 3.835, 17.721], ["Ti", 0.001, 5.924, 17.849], ["Ti", 2.172, 7.978, 17.859], ["N", 2.172, 1.53, 17.351], ["N", 0.001, 3.801, 17.672], ["N", 2.173, 5.912, 17.813], ["N", 0.0, 7.983, 17.839], ["N", 2.171, 10.087, 17.71], ["Ti", 2.172, 1.524, 19.617], ["Ti", 0.0, 3.67, 19.711], ["Ti", 2.172, 5.884, 19.871], ["Ti", 0.0, 8.027, 19.902], ["Ti", 2.172, 10.177, 19.769], ["N", 2.172, 3.685, 19.746], ["N", 0.0, 5.87, 19.887], ["N", 2.172, 8.022, 19.923], ["N", 0.0, 10.18, 19.803], ["N", 0.0, 1.528, 19.622], ["Ti", 2.172, 3.665, 21.812], ["Ti", 0.0, 5.88, 21.971], ["Ti", 2.172, 8.026, 22.066], ["Ti", 0.001, 10.177, 21.914], ["Ti", 0.0, 1.522, 21.782], ["N", 2.172, 5.864, 21.937], ["N", 0.0, 8.022, 22.061], ["N", 2.172, 10.174, 21.88], ["N", 2.172, 1.528, 21.76], ["N", 0.0, 3.68, 21.796], ["Ti", 2.172, 5.714, 23.962], ["Ti", 0.0, 8.047, 24.198], ["Ti", 2.173, 10.308, 23.933], ["Ti", 2.173, 1.571, 23.824], ["Ti", -0.001, 3.625, 23.834], ["N", 2.172, 8.019, 24.332], ["N", 0.001, 10.266, 23.974], ["N", 0.0, 1.567, 23.844], ["N", 2.172, 3.638, 23.87], ["N", -0.001, 5.748, 24.011], ["Mo", 2.17, 6.741, 26.299], ["Mo", 2.174, 9.285, 26.28], ["Mo", 2.173, 0.008, 26.055], ["Mo", 0.001, 1.768, 25.977], ["Mo", 2.171, 3.433, 25.981], ["Mo", 0.0, 5.205, 26.067], ["Mo", 2.173, 4.912, 28.356], ["Mo", 0.001, 6.465, 28.412], ["Mo", 2.172, 8.008, 28.513], ["Mo", -0.001, 9.55, 28.405], ["Mo", 0.0, 0.296, 28.353], ["Mo", 2.173, 1.822, 28.282], ["Mo", -0.001, 3.385, 28.285], ["Mo", 2.172, 3.366, 30.599], ["Mo", 0.0, 4.91, 30.618], ["Mo", 2.172, 6.447, 30.678], ["Mo", 0.0, 8.006, 30.681], ["Mo", 2.172, 9.566, 30.674], ["Mo", 2.172, 0.297, 30.617], ["Mo", 0.001, 1.841, 30.596]]}, "run_times": ["r²SCAN relaxation of a bulk crystal, in our DFT code, 2 runs (1 to 2 atoms): 5 to 6 s each on 8 vCPUs (AMD EPYC).", "r²SCAN relaxation of the bulk crystals on their common plane lattice, in our DFT code (2 atoms): 32 s on 16 vCPUs (AMD EPYC).", "search for the stack's forms with the learned potentials PET-MAD-XS and PET-MAD, 2 runs (108 atoms): 1,045 to 1,262 s each on 16 vCPUs (AMD EPYC).", "r²SCAN relaxation of the stack, in our DFT code, 7 runs (106 to 110 atoms): 27 to 32 s each on one H200.", "r²SCAN single point of a strained bulk crystal, in our DFT code (1 atoms): 26 s on 16 vCPUs (AMD EPYC).", "r²SCAN single point, in our DFT code, 3 runs (74 to 108 atoms): 47 to 68 s each on one H200.", "r²SCAN relaxation of one of the parted halves, in our DFT code (74 atoms): 17 s on one H200.", "PBEsol relaxation of a bulk crystal, in our DFT code (1 atoms): 5 s on 8 vCPUs (AMD EPYC).", "PBEsol single point, in our DFT code, 2 runs (74 to 108 atoms): 29 to 38 s each on one H200.", "RPBE relaxation of a bulk crystal, in our DFT code (1 atoms): 5 s on 8 vCPUs (AMD EPYC).", "RPBE single point, in our DFT code, 2 runs (74 to 108 atoms): 30 to 42 s each on one H200.", "r²SCAN relaxation of one of the parted halves, in our DFT code (35 atoms): 50 s on 16 vCPUs (AMD EPYC).", "r²SCAN single point, in our DFT code (35 atoms): 480 s on 16 vCPUs (AMD EPYC).", "PBEsol single point, in our DFT code (35 atoms): 274 s on 16 vCPUs (AMD EPYC).", "RPBE single point, in our DFT code (35 atoms): 234 s on 16 vCPUs (AMD EPYC).", "PBEsol single point of a strained bulk crystal, in our DFT code (1 atoms): 15 s on 16 vCPUs (AMD EPYC).", "RPBE single point of a strained bulk crystal, in our DFT code (1 atoms): 14 s on 16 vCPUs (AMD EPYC).", "r²SCAN transmission in our DFT code, 2 runs (177 to 178 atoms): 76 s each on one H200.", "PBEsol transmission in our DFT code (178 atoms): 73 s on one H200.", "LAK transmission in our DFT code (178 atoms): 99 s on one H200."]}